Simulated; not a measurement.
{"formula": "K2BiNpO6", "space_group": "Fm-3m", "property": "Mössbauer parameters", "of": {"nucleus": "237Np"}, "method": {"name": "r²SCAN", "program": "dft", "known_error": "In our tests its isomer shifts missed 6 measured ones by 6 mm/s on average, of a range of 92."}, "notes": ["The parameters are for atoms at rest. They are calculated with harder PAW data than usual. Velocities are for the γ ray of 59.54 keV.", "The isomer shift is against NpAl₂, from the density at the nucleus by a straight line that is fitted to the measured shifts of 6 sites. So few sites, of which only one is in a metal, make the known error itself unsure. The one of Np(VI) was missed by 16 mm/s when it was left out of the fit.", "The values leave out spin–orbit coupling.", "The remaining notes are on the crystal's structure and ground state.", "Where empty 5f levels set the gap, that in r²SCAN can be far narrower than a hybrid functional's, and we haven't tested it against measurement.", "With spin–orbit coupling a gap in r²SCAN is usually too narrow, so it needn't be nearer the real one than the gap without."], "structure": {"cell": {"a": 8.655}, "sites": [["K", "8c", 0.25, 0.25, 0.25], ["Bi", "4a", 0, 0, 0], ["Np", "4b", 0.5, 0.5, 0.5], ["O", "24e", 0.2669, 0, 0]], "relaxed_in": "r²SCAN", "starting_structure": "a calculated one from the Alexandria database"}, "values": {"sites": {"Np": {"isomer_shift_mm_per_s": -79, "quadrupole_coupling_mm_per_s": 0}}}, "ground_state": {"method": "r²SCAN", "program": "dft", "energy_above_hull_meV_per_atom": 36, "magnetic_order": "none"}, "run_times": {"this_property": ["r²SCAN single point with electric field gradients (10 atoms, 6×6×6 k-mesh, 800 eV cutoff): 17 s on 4 vCPUs (Intel Xeon)."]}}